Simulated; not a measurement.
{"formula": "BaAuGa2", "space_group": "R-3m", "property": "Mössbauer parameters", "of": {"nucleus": "197Au"}, "method": {"name": "r²SCAN", "program": "dft", "known_error": "Those of linear gold(I) were 11 to 38% too small, and those of square-planar gold(III) up to 1.9 mm/s off, most of all where the measured one is near zero."}, "notes": ["Spin–orbit coupling is left out, which can move the gradients at and beside Au. In our tests it moved some heavy elements' by next to nothing, and Bi's in Bi₂Se₃ by over half.", "The line was fitted to shifts from −1.47 to +2.45 mm/s, so one outside that range may be further off."], "structure": {"cell": {"a": 4.412, "c": 18.17}, "sites": [["Ba", "3a", 0, 0, 0], ["Au", "3b", 0, 0, 0.5], ["Ga", "6c", 0, 0, 0.2072]], "relaxed_in": "r²SCAN", "starting_structure": "a calculated one from the Alexandria database"}, "values": {"sites": {"Au": {"isomer_shift_mm_per_s": null, "quadrupole_splitting_mm_per_s": 2.14, "Vzz_1e21_V_per_m2": 20.2, "asymmetry": 0, "Vzz_axis": "along c"}}}, "ground_state": {"method": "r²SCAN", "program": "dft", "energy_above_hull_meV_per_atom": 98, "magnetic_order": "none"}, "notes_on_the_results": {"notes": ["The parameters are for atoms at rest. Velocities are for the γ ray of 77.3 keV. The splitting has the sign of eQVzz, for the ground level's tabulated quadrupole moment Q of +547 mb (Stone, IAEA, INDC(NDS)-0833, 2021).", "At Au the isomer shift comes out as +3.65 mm/s.", "By Löwdin's projections in the DFT code, Au's d orbitals hold 9.55 electrons, and dxy + dx²−y² − (dxz + dyz)/2 − dz² is −0.11, with z along the axis of Vzz. These counts move charge from anions to cations, so they compare only between sites with like neighbours, and to about 0.03 electron. A positive imbalance makes Vzz more positive, but uneven p orbitals, which aren't counted, often outweigh it.", "The isomer shift is against a source in Pt, from the density at the nucleus by a straight line that is fitted to the measured shifts of 12 sites. It misses those by nearly a fifth of their range, so the shift isn't given as a value."]}, "run_times": {"this_property": ["r²SCAN single point with electric field gradients (4 atoms, 10,976 k-points): 3.7 min on 4 vCPUs (Intel Xeon).", "r²SCAN single point with electric field gradients on a coarser k-mesh as a check (4 atoms, 5,324 k-points): 75 s on 4 vCPUs (Intel Xeon).", "r²SCAN single point (4 atoms, 2,560 k-points): 34 s on 4 vCPUs (Intel Xeon).", "Together these used 22 vCPU-minutes."]}}